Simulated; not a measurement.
{"formula": "Li2GeS3", "space_group": "Cmc2_1", "property": "relaxed structure and formation energy", "method": {"name": "r²SCAN", "program": "dft", "known_error": "On compounds other than oxides and halides in our tests, it missed measured formation enthalpies by 0.06 eV per atom and volumes by 1.6% on average. Its competing phases and elements may have used any of our builds. Put on one zero, their energies agreed within 0.13 meV per atom in nine of ten, but about one magnetic run in fifty ended in another state."}, "notes": ["A learned potential took the relaxation's first steps, and DFT finished it. No distortion of lower symmetry was looked for, except any that an order of spins or orbitals brings, so the crystal may be unstable against one.", "The hull is built from a list of measured and predicted phases of these elements, in the same method. Most of those were relaxed by a learned potential and then loosely by DFT, which in a few left the potential's cell as it was.", "A label such as S1 counts that element's sites, in the structure's order.", "The formation energy is relative to bcc Li, diamond Ge and orthorhombic S₈.", "The gap in r²SCAN is typically 20 to 30% too narrow, by our tests."], "values": {"formation_energy_eV_per_atom": -1.029, "energy_above_hull_meV_per_atom": 0, "cohesive_energy_eV_per_atom": 3.68, "band_gap_eV": 2.82, "gap_is_direct": false, "least_direct_gap_eV": 3.01, "density_g_per_cm3": 2.47, "volume_Å3_per_atom": 20.43, "magnetic_order": "none", "dimensions_of_bonding": 3, "is_polar": true, "nearest_neighbours_Å": {"Ge–S": 2.16, "Li–S": 2.41}, "neighbours": {"Li": "4 S (1 at 2.41, 2 at 2.43 and 1 at 2.52 Å) [LiS₄ tetrahedron, angles 104 to 113°]", "Ge": "4 S (2 at 2.16, 1 at 2.28 and 1 at 2.32 Å) [GeS₄ tetrahedron, angles 107 to 116°]", "S1": "2 Ge at 2.28 and 2.32 Å and 2 Li at 2.52 Å", "S2": "1 Ge at 2.16 Å and 3 Li (1 at 2.41 and 2 at 2.43 Å)"}, "shortest_distances_of_other_pairs_Å": {"Li–Li": 3.72, "Li–Ge": 3.76, "Ge–Ge": 3.81}, "lowest_mixture_of_other_formulas": [{"formula": "Li4GeS4", "space_group": "Pnma", "share_of_atoms": 0.75, "formation_energy_eV_per_atom": -1.211, "structure_is_from": "the Materials Project"}, {"formula": "GeS2", "space_group": "P2_1/c", "share_of_atoms": 0.25, "formation_energy_eV_per_atom": -0.402, "structure_is_from": "the Materials Project"}], "energy_above_that_mixture_meV_per_atom": -20}, "structure": {"cell": {"a": 11.752, "b": 6.793, "c": 6.142}, "sites": [["Li", "8b", 0.1667, 0.154, 0], ["Ge", "4a", 0, 0.3334, 0.4844], ["S", "4a", 0, 0.3495, 0.8617], ["S", "8b", 0.1563, 0.1886, 0.3904]], "relaxed_in": "r²SCAN", "before_relaxation": {"source": "a calculated one, made by putting other elements into a structure from the Materials Project or the Crystallography Open Database and relaxing it with the learned potential PET-OMat", "space_group": "Cmc2_1", "cell": {"a": 11.79, "b": 6.831, "c": 6.217}, "sites": [["Li", "8b", 0.1666, 0.1548, 0], ["Ge", "4a", 0, 0.3325, 0.4803], ["S", "4a", 0, 0.349, 0.8577], ["S", "8b", 0.1571, 0.1867, 0.388]]}}, "notes_on_the_results": {"notes": ["Through its 4 S, Li shares corners with 7 Li (Li–S–Li 100 to 108°) and 5 Ge. Through its 4 S, Ge shares corners with 10 Li and 2 Ge (Ge–S–Ge 112°).", "Learned potentials relaxed some other structures of this formula and put them higher, and DFT didn't calculate them, so one may still be lower. The nearest are in space groups P2_1/c and C2/c, and are estimated to lie about 50 and 120 meV per atom higher.", "The relaxed crystal is itself among the listed phases, one built by analogy with a form of Li₂SiS₃.", "No moments survive from a start with parallel spins.", "The band gap is indirect, from Γ to a point near k = (1, 0.33, 0.32). The least direct gap lies at a point near k = (1, 0.3, 0.27). Here k is in the reciprocal axes of the conventional cell."]}, "run_times": {"relaxation_and_ground_state": ["The learned potential PET-MAD, first guess at the structure, which DFT may not use (12 atoms): 15 s on 4 vCPUs (AMD EPYC).", "r²SCAN single point, 2 runs (12 atoms): 10 s (144 k-points) and 13 s (48 k-points, spin-polarised) on 4 vCPUs (AMD EPYC).", "r²SCAN relaxation (12 atoms, 48 k-points, 5 steps): 19 s on 4 vCPUs (AMD EPYC).", "r²SCAN single point with band energies, 3 runs (12 atoms, 48 k-points): from 11 s (bands at 21 k-points) to 24 s (bands at 60 k-points) on 4 vCPUs, summing to 47 s.", "Together these used 6.9 vCPU-minutes."]}}